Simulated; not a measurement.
{"formula": "Y2Bi4S9", "space_group": "P-3c1", "property": "spin–orbit splittings at the band edges", "method": {"name": "r²SCAN with spin–orbit coupling", "program": "dft", "known_error": "In our tests on 11 semiconductors with no atom heavier than tellurium, r²SCAN's split-off energies were typically 5% under the measured ones (in Carrier and Wei, arXiv:cond-mat/0403409), while its gaps are usually too narrow, and its spin splittings have had only one test against measurement (Sakano et al., arXiv:1205.3005)."}, "notes": ["The bands, and so the gap, were made self-consistent with spin–orbit coupling, with no atom moved.", "The crystal has an inversion, which with time reversal keeps every level twofold, so no band's spins are split.", "The remaining notes are on the crystal's structure and ground state.", "Without spin–orbit coupling, the gap in r²SCAN+rVV10 of a compound of Pb, Bi or Po can be far wider than the real one, as it is in PbTe and Bi₂Te₃.", "With spin–orbit coupling a gap in r²SCAN+rVV10 is usually too narrow, so it needn't be nearer the real one than the gap without."], "caution": "The crystal's structure or ground state is in some doubt; see the notes after the results.", "structure": {"cell": {"a": 7.016, "c": 18.613}, "sites": [["Y", "4c", 0, 0, 0.1494], ["Bi", "4d", "1/3", "2/3", 0.0175], ["Bi", "4d", "1/3", "2/3", 0.3143], ["S", "6f", 0.2919, 0, 0.25], ["S", "12g", 0.035, 0.3605, 0.9161]], "relaxed_in": "r²SCAN+rVV10", "starting_structure": "a calculated one from the Alexandria database"}, "values": {"r²SCAN_gap_without_the_coupling_eV": 1.85, "r²SCAN_gap_with_the_coupling_eV": 0.92, "valence_top_at": "Γ", "conduction_bottom_at": "Γ", "valence_spin_splitting_meV": 0, "valence_spin_splitting_coefficient_α_eV_Å": 0, "conduction_spin_splitting_meV": 0, "conduction_spin_splitting_coefficient_α_eV_Å": 0}, "ground_state": {"method": "r²SCAN+rVV10", "program": "dft", "energy_above_hull_meV_per_atom": 52, "magnetic_order": "none"}, "notes_on_the_results": {"notes": ["Without the coupling, the conduction edge at Γ has three levels within 165 meV. With it, the second pair of levels there lies 359 meV higher than the first, and the third 469 meV higher. The closest fit to one threefold level has a split-off energy of 395 meV. That doesn't count as a value, since without the coupling another level lies only 109 meV beyond them, and may be among those pairs.", "Without the coupling, the valence edge isn't a threefold level that lies clear of the other bands, so it gets no split-off energy.", "The remaining notes are on the crystal's structure and ground state.", "The ground state's band edges weren't searched for again with spin–orbit coupling, so its gap with that may be too wide."]}, "run_times": {"this_property": ["r²SCAN single point (30 atoms, 36 k-points): 25 s on 4 vCPUs (AMD EPYC).", "r²SCAN single point (30 atoms, 54 k-points): 11 s on 16 vCPUs (AMD EPYC).", "r²SCAN single point with band energies, 2 runs (30 atoms, 36 k-points): 11 s (bands at 9 k-points) and 13 s (bands at 14 k-points) on 16 vCPUs (AMD EPYC).", "r²SCAN+SOC single point with band energies (30 atoms, 36 k-points, with a search for the band edges over many further k-points): 43 s on 16 vCPUs (AMD EPYC).", "Together these used 22 vCPU-minutes."]}}